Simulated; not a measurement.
{"formula": "LaYCo2Ga2", "space_group": "P-3m1", "property": "orbital make-up of the electronic states", "method": {"name": "r²SCAN, with Löwdin's projections of the states", "program": "our DFT code", "known_error": "In our tests on 61 crystals, our DFT code and VASP agreed within 0.05 eV on a centre and 1 point on a share nine times in ten, but another choice of orbitals often changes a share by 10 to 60% of itself, and typically moves a centre by 0.1 eV, or by 0.3 for an early metal's d and 0.7 for a metal's p."}, "notes": ["Our DFT code projects the states on free atoms' orbitals, made orthogonal by Löwdin's method, and our own script averages over energy, so counts and shares are approximate.", "A shell's centre is the mean energy of the middle 80% of its filled states, over all its element's atoms, and its marks are the means around their 10% and 90% points. Its count includes its share of the bonds, so a formally empty shell has one too.", "Energies are from the Fermi level, and states are counted down to −12 eV, or −17 for La 5d, Y 4d, Ga 4s and Ga 4p. A shell may have gaps between its marks, so its centre is a mean and needn't be a level. Weight in a distant band can pull a mark far out, and the centre too.", "Densities of states are of both spins, and are converged to about 5%, except beside narrow peaks and in dips. Those at the Fermi level are averaged over about 0.1 eV, so beside a steep edge they take in its tail.", "The rest of the states lies in shells that aren't named, such as most elements' outer s, or in no orbital, as between the atoms. Most metals' empty p shells aren't projected on, so their neighbours' counts and shares take in part of that weight.", "The d shells of La and Y are wide enough to take in part of the neighbours' states, so their weight in the filled states and at the Fermi level can be too high.", "The f shell of La is empty in the free atom, so its count is mixed in from other states, and its weight in the filled states and at the Fermi level depends much on the projection.", "The remaining notes are on the crystal's structure and ground state.", "r²SCAN puts the magnetic metals Cr, Fe and Co too low in energy beside many of their compounds, so one that has been made can seem unstable, most of all where that element is among its competing phases."], "caution": "The crystal's structure or ground state is in some doubt; see the notes after the results.", "values": {"filled_shells": {"La 5d": {"electrons_per_atom": 2.2, "centre_eV": -1.96, "lower_mark_eV": -5.8, "upper_mark_eV": -0.3}, "La 4f": {"electrons_per_atom": 0.2, "centre_eV": -1.27, "lower_mark_eV": -3.7, "upper_mark_eV": -0.1}, "Y 4d": {"electrons_per_atom": 2.1, "centre_eV": -2.29, "lower_mark_eV": -6.3, "upper_mark_eV": -0.4}, "Co 3d": {"electrons_per_atom": 7.8, "centre_eV": -1.94, "lower_mark_eV": -3.1, "upper_mark_eV": -0.6}, "Ga 4s": {"electrons_per_atom": 1.2, "centre_eV": -6.47, "lower_mark_eV": -7.5, "upper_mark_eV": -3.5}, "Ga 4p": {"electrons_per_atom": 2.4, "centre_eV": -2.05, "lower_mark_eV": -4.3, "upper_mark_eV": -0.4}}, "states_at_the_fermi_level_per_eV_per_atom": 0.87, "mean_states_per_eV_per_atom_in_ranges_from_the_fermi_level": {"−1.5 to 0 eV": 1.17, "−0.3 to 0 eV": 0.85, "0 to 0.3 eV": 0.8, "0 to 1.5 eV": 0.78}, "shares_at_the_fermi_level_percent": {"Co 3d": 38, "Ga 4p": 24, "La 5d": 16, "Y 4d": 12, "La 4f": 2, "Ga 4s": 1, "the rest": 7}, "states_at_the_fermi_level_per_eV_per_atom_of_its_element": {"La 5d": 0.84, "La 4f": 0.12, "Y 4d": 0.64, "Co 3d": 0.99, "Ga 4s": 0.024, "Ga 4p": 0.64}}, "structure": {"cell": {"a": 4.297, "c": 7.625}, "sites": [["La", "1a", 0, 0, 0], ["Y", "1b", 0, 0, 0.5], ["Co", "2d", "1/3", "2/3", 0.2725], ["Ga", "2d", "1/3", "2/3", 0.7257]], "relaxed_in": "r²SCAN", "starting_structure": "a calculated one from the Alexandria database"}, "ground_state": {"method": "r²SCAN", "program": "our DFT code", "energy_above_hull_meV_per_atom": 165, "magnetic_order": "antiferromagnetic"}, "notes_on_the_results": {"notes": ["Within 1.5 eV of the Fermi level the density of states, per eV and atom and averaged over about 0.1 eV, is highest (1.85) at −1.25 eV. It stays above half of that from −1.63 to −0.58 eV, which reaches beyond those 1.5 eV. Within 1.5 eV of the Fermi level it is lowest (0.68) at +1.40 eV.", "The remaining notes are on the crystal's structure and ground state.", "Only some starts reach its moments, and DFT often gives such a metal moments that the real one lacks, so this one's may not be real.", "In its magnetic order, a distortion strains the crystal by up to 2.0% and shifts atoms by up to 0.04 Å, which is averaged out in the structure that is given."]}, "run_times": {"this_property": ["Our DFT code, r²SCAN single point with density of states (12 atoms, 486 k-points, 2,560-point k-mesh for the density of states, spin-polarised): 5.1 min on 16 vCPUs (AMD EPYC)."]}}